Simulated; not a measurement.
{"formula": "SrZn2Sb2", "space_group": "P-3m1", "property": "phonon-limited electrical resistivity", "method": {"name": "An attempt at harmonic phonons and their coupling to the electrons by linear response in r²SCAN, without spin–orbit coupling, and then at the Boltzmann equation, whose result our own script scales to the converged plasma energy", "program": "dft", "known_error": "In our tests, several metals that have been made had an imaginary phonon in PBEsol, and of the 48 that didn't, three had one in r²SCAN."}, "notes": ["The second relaxation and the linear response have no dispersion forces."], "caution": "Some of these results are doubtful; see the notes after them.", "structure": {"cell": {"a": 4.486, "c": 7.684}, "sites": [["Sr", "1a", 0, 0, 0], ["Zn", "2d", "1/3", "2/3", 0.3669], ["Sb", "2d", "1/3", "2/3", 0.729]], "relaxed_in": "r²SCAN+rVV10", "starting_structure": "a measured one from the Crystallography Open Database"}, "values": {"resistivity_300K_microohm_cm": null}, "ground_state": {"method": "r²SCAN+rVV10", "program": "dft", "energy_above_hull_meV_per_atom": 0, "magnetic_order": "none"}, "notes_on_the_results": {"notes": ["No value is given. It is a semimetal or a poor metal, with a plasma energy of 0.2 eV in r²SCAN, whose few carriers depend too much on the functional and the mesh. There were 2 runs, in which the phonons' mesh, the k-points and the Fermi surface's mesh stood for supercells of the following widths. At 14, 27 and 81 Å, a calculated phonon was imaginary, at 0.6i meV. At 14, 41 and 81 Å, the plasma energy was too low, and λ was 0.13.", "Along one direction its plasma energy is only 0.088 eV, so it hardly conducts that way, and the Boltzmann equation is unsure there. Its Fermi surface has features that are too fine for the mesh. The run's numbers follow all the same. They may be far off.", "The DFT code relaxed the crystal again in r²SCAN, where its volume is 1.6% larger. Linear response gave its harmonic phonons and their coupling to the electrons, on a mesh that stands for a supercell 14 Å wide. The electrons' smearing of 0.4 eV, with which the phonons were calculated, can hide a weak charge-density wave. For the sums over the Fermi surface, the phonons and their coupling were interpolated onto a much denser mesh.", "By the Boltzmann equation, phonons give a perfect crystal 572 μΩ cm at 300 K, as the inverse of its mean conductivity. It is 397 in the plane of a and b, and 4678 along c.", "Carriers, in r²SCAN: a plasma energy of 0.21 eV, 0.01 states per eV per atom at the Fermi level, and a root mean square speed of 0.24 × 10⁶ m/s. The plasma energy is a root mean square over directions. It is 0.248 in the plane of a and b, and 0.0878 along c.", "Scattering: λ = 0.13, and λ_tr = 0.09 with each collision counted by how much it turns the current. Half of λ_tr comes from phonons under 1.6 meV. Phonons this soft may be real, or too soft. In our test, r²SCAN gave Cd such phonons, and two to three times its measured resistivity. The lifetime, by Drude's formula, is 196 fs.", "In μΩ cm, the resistivity is 1207 λ_tr over the square of the plasma energy in eV, times 1.00 for how fully 300 K excites the phonons, and times 0.24 for the rest: the current favours the states that scatter least, and the bands change within kT of the Fermi level. With only the temperature and the phonons' excitation changed, as in Ziman's formula, it rises by 0.336% per K at 300 K, and falls to 1.4e+02 μΩ cm at 77 K, where that formula errs high. Half of the resistivity at 77 K comes from phonons under 1.5 meV.", "The mean free path, weighted by the current, is 139 nm. A square wire 8 nm wide along the best of three directions at right angles would have 3071 μΩ cm, if its walls scatter every electron diffusely. That isn't converged, so it isn't among the values.", "By Drude's formula, the resistivity is scaled from the plasma energy on the Fermi surface's mesh to the converged one. The mean free path isn't scaled, and its change with the mesh isn't given. With an eighth of the points on the mesh for the Fermi surface, the resistivity comes out 36% higher, and changes by up to 54% along single directions, and the wire's differs by 93%. That is usually mostly the coarser mesh's own error, and no error bar. The density of states on the mesh for the Fermi surface is 100% above the converged one, so λ is probably about as much too high. The figure that is given for the states at the Fermi level is the converged one, and not the mesh's. These numbers are from the run at 14, 41 and 81 Å. At q = (0.5, 0, 0) and q = (0.5, 0, 0.5) in the reciprocal axes of the cell that is given, where a distortion would double the primitive cell, the phonons are merely interpolated, so an instability there could be missed. Correcting the interpolated phonons on a finer mesh of k-points moves λ by 31%, so it is rougher than usual.", "The remaining notes are on the crystal's structure and ground state.", "Learned potentials relaxed some other structures of this formula and put them higher, and DFT didn't calculate them, so one may still be lower.", "The ground state's bands, in r²SCAN+rVV10, touch or overlap only slightly, and that functional can close a real gap."]}, "run_times": {"this_property": ["r²SCAN single point, 2 runs (5 atoms): 5 s (75 k-points) and 14 s (847 k-points) on 4 vCPUs (AMD EPYC).", "r²SCAN relaxation (5 atoms, 375 k-points, 5 steps): 17 s on 4 vCPUs (AMD EPYC).", "r²SCAN DFPT electron–phonon coupling with its ground state, Boltzmann resistivity and Eliashberg equations, stopped early after an imaginary phonon (5 atoms, 144 k-points, 18-point q-mesh): 12 min on 16 vCPUs (AMD EPYC).", "r²SCAN DFPT electron–phonon coupling with its ground state, Boltzmann resistivity and Eliashberg equations (5 atoms, 486 k-points, 18-point q-mesh, 3,888-point fine k- and q-mesh): 36 min on 60 vCPUs (Intel Xeon).", "Together these used 39 vCPU-hours."]}}